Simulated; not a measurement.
{"formula": "Sc4Zr3TaN8", "space_group": "R-3m", "property": "optical response and colour of a metal", "method": {"name": "r²SCAN", "program": "dft", "known_error": "In our tests on 21 metals, its reflectance near 633 nm missed the measured one by 4 percentage points in the median, but by 19 to 28 in copper, TiN and AuAl₂, and in an earlier test by 38 in VN."}, "notes": ["The spectrum is that of independent particles, without local fields or spin–orbit coupling. The free electrons' damping isn't calculated, but taken as 0.1 eV. The transitions between bands are smeared by 0.1 eV, and their lifetimes, which would smooth peaks and dips, are left out.", "A reflectance is a flat surface's at normal incidence, and the colour is that of its mirror reflection in daylight. They and ε are means over polarisations. The film is free-standing and has that mean ε, and the sunlight is AM1.5G. The sphere is far smaller than the wavelength, and a value for a range is a mean over photon energy. The dip is the lowest clear local minimum from 390 to 750 nm, and its place is only rough.", "The lowest plasmon is taken as the first energy at which ε₁ rises through zero with an ε₂ under 2, or under 5 if that zero is sharp. The strongest peak of energy loss can lie far higher."], "values": {"unscreened_plasma_energy_of_free_electrons_eV": 5.86, "least_unscreened_plasma_energy_over_polarisations_eV": 5.13, "polarisation_of_plasmon_and_onset": "across c", "lowest_plasmon_eV": 2.56, "interband_onset_eV": null, "width_of_clear_window_above_plasmon_eV": 0.13, "reflectance_percent": {"450 nm": 9, "550 nm": 77, "633 nm": 86, "650 nm": 86}, "permittivity_at_633_nm": {"ε1": -7.3, "ε2": 1.9}, "dip_in_reflectance": {"wavelength_nm": 470, "reflectance_percent": 5}, "interband_ε2": {"0.5 eV": 26, "0.75 eV": 9.2, "1 eV": 17, "1.25 eV": 7.5, "1.5 eV": 3.8, "2 eV": 1.3, "3 eV": 2.0, "5 eV": 5.2}, "plasmonic_quality_−ε1/ε2_at_633_nm": 3.8, "colour_CIELAB": {"L*": 88, "a*": -9, "b*": 79, "C*": 80}, "sunlight_absorbed_by_an_opaque_piece_percent": 27, "daylight_through_a_10_nm_film_percent": 82, "width_of_hyperbolic_range_eV": 0.0, "absorption_of_a_small_sphere_in_water_um2_per_um3": {"400 to 700 nm": 47, "700 to 1350 nm": 2.8}, "mean_interband_ε2_from_800_to_2500_nm": 11}, "structure": {"cell": {"a": 6.369, "c": 15.674}, "sites": [["Sc", "3a", 0, 0, 0], ["Sc", "9e", 0.5, 0, 0], ["Zr", "9d", 0.5, 0, 0.5], ["Ta", "3b", 0, 0, 0.5], ["N", "6c", 0, 0, 0.2505], ["N", "18h", 0.1631, 0.8369, 0.5825]], "relaxed_in": "r²SCAN", "starting_structure": "a calculated one from the Alexandria database"}, "ground_state": {"method": "r²SCAN", "program": "dft", "energy_above_hull_meV_per_atom": 49, "magnetic_order": "none"}, "notes_on_the_results": {"notes": ["The free electrons' plasma energy is 5.86 eV (6.2 across c and 5.1 along c). The plasmon is given for light polarised across c, where the crystal conducts best. With the transitions between bands, the lowest plasmon lies at 2.56 eV, where that polarisation's ε₁ rises through zero and ε₂, with the free electrons' part, is 0.62. By axis, the lowest plasmons are: 2.56 eV across c and 2.58 eV along c.", "Up to 8 eV, the mean ε₂ of the transitions between bands has a local peak of 17 at 1.0 eV. For light polarised across c, the ε₂ of the transitions between bands is already over 1 at 0.3 eV, the lowest energy that is looked at, so no onset is given. But it falls under 1 higher up. Counting only energies below 5 eV, it stays there longest from 1.75 eV, and that stretch ends at 2.69 eV. It stays under 1 from the plasmon up to 2.69 eV, which is a clear window of 0.13 eV.", "At 633 nm, by axis, ε is −7.2 + 1.2i across c and −7.3 + 3.3i along c. Depending on the polarisation, it reflects 90% across c and 77% along c, a contrast of 13 points.", "Between 0.5 and 5 eV, a small sphere of it in water absorbs with its most prominent peak at 2.24 eV, where its cross-section for each volume is 240 μm² per μm³ and ε is −3.4 + 0.79i. The sphere's plasmon needs ε₁ near −3.5 and a small ε₂."]}, "run_times": {"this_property": ["r²SCAN single point with independent-particle optics (16 atoms, 7×7×7 k-mesh, 168 bands, k·p interpolation between the k-points): 2.5 min on 4 vCPUs (AMD EPYC)."]}}